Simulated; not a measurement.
{"formula": "RuRh5Pd2", "space_group": "I4/mmm", "property": "plasma frequency and Fermi velocity", "method": {"name": "r²SCAN", "program": "The DFT code and BoltzTraP2 26.3.1", "known_error": "In our tests on 28 metals, its plasma frequencies missed the measured ones by 13% in the median and were mostly too high, most of all in the magnets Fe and FeSn, at 1.7 and 2.6 times the measured."}, "notes": ["BoltzTraP2 interpolated the bands from 1066 irreducible k-points. The sums over the Fermi surface are at 300 K, without spin–orbit coupling. The plasma frequency is Drude's, unscreened. All electrons are taken to have one mean free path λ, which isn't calculated. Correlations that make electrons heavier are left out."], "structure": {"cell": {"a": 3.818, "c": 15.358}, "sites": [["Ru", "2a", 0, 0, 0], ["Rh", "2b", 0, 0, 0.5], ["Rh", "8g", 0, 0.5, 0.1195], ["Pd", "4e", 0, 0, 0.2513]], "relaxed_in": "r²SCAN", "starting_structure": "a calculated one from the Alexandria database"}, "values": {"plasma_frequency_eV": 6.26, "rms_fermi_velocity_1e5_m_per_s": 4.11, "resistivity_times_mean_free_path_1e-16_ohm_m2": 5.62, "lowest_plasma_frequency_eV": 5.39, "highest_plasma_frequency_eV": 6.65, "resistivity_times_mean_free_path_along_best_axis_1e-16_ohm_m2": 5.0, "resistivity_times_mean_free_path_along_worst_axis_1e-16_ohm_m2": 7.48}, "ground_state": {"method": "r²SCAN", "program": "dft", "energy_above_hull_meV_per_atom": 45, "magnetic_order": "none"}, "notes_on_the_results": {"notes": ["The plasma frequency is 6.65 eV in the ab plane and 5.39 along c, with a root mean square of 6.26. On their own k-mesh, these sums have 1.24 states per eV and atom at the Fermi level.", "The resistivity times λ is 5.00 × 10⁻¹⁶ Ω m² in the ab plane and 7.48 along c, with a harmonic mean of 5.62."]}, "run_times": {"this_property": ["r²SCAN single point with band energies, 2 runs (8 atoms, 400 k-points): 17 s (bands at 72 k-points) and 27 s (bands at 161 k-points) on 4 vCPUs (AMD EPYC).", "r²SCAN single point with band energies, 6 runs (8 atoms, 400 k-points): from 11 s (bands at 533 k-points) to 19 s (bands at 320 k-points) on 16 vCPUs (AMD EPYC), summing to 83 s.", "BoltzTraP2, band interpolation and Boltzmann transport, 4 runs (8 atoms): from 5 s (13 bands, 72 irreducible k-points) to 15 s (14 bands, 1,066 irreducible k-points) on 4 vCPUs (Intel Xeon), summing to 35 s.", "Together these used 27 vCPU-minutes."]}}